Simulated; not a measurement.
{"formula": "Ca2YGaTe5", "space_group": "Cmc2_1", "property": "surface energy and band edges", "of": {"face": "(1 0 0)", "termination": "Ca2YGaTe5, with Ca2YGaTe5 at 2.12 Å beneath it as cut"}, "method": {"name": "r²SCAN+rVV10 on a slab, with HSE06 for the band edges that are marked so", "program": "dft", "known_error": "In our tests on ten faces, ionisation energies were on average 0.4 eV off in HSE06 and 0.8 in r²SCAN, and up to 1.1 and 1.7 too low (MgO), and seven faces' affinities 0.3 and 0.4 eV off on average, and up to 0.9 and 1.2; the surface energy is untested."}, "notes": ["The band edges are the crystal's own, and leave out the face's states in the gap.", "The cut breaks 9.1 Ca–Te (3.19 to 3.47 Å), 3.0 Y–Te (3.01 to 3.10 Å) and 1.5 Ga–Te (2.65 Å) bonds per nm², for the two new faces together.", "The slab is bare and stoichiometric. A learned potential (PET-OMat) chose its cut and starting positions, from which r²SCAN+rVV10 relaxed it, with its middle held. A reconstruction may have been missed.", "The remaining notes are on the crystal's structure and ground state.", "Without spin–orbit coupling, a narrow gap in r²SCAN+rVV10 of a compound of Sb, Te, Hg or Tl can be too wide as well as too narrow.", "With spin–orbit coupling a gap in r²SCAN+rVV10 is usually too narrow, so it needn't be nearer the real one than the gap without."], "caution": "Some of these results are doubtful; see the notes after them.", "structure": {"cell": {"a": 4.25, "b": 19.561, "c": 13.412}, "sites": [["Ca", "4a", 0, 0.1188, 0], ["Ca", "4a", 0, 0.1238, 0.3533], ["Y", "4a", 0, 0.2031, 0.6539], ["Ga", "4a", 0, 0.4416, 0.2454], ["Te", "4a", 0, 0.0417, 0.6297], ["Te", "4a", 0, 0.2933, 0.9949], ["Te", "4a", 0, 0.3151, 0.32], ["Te", "4a", 0, 0.3569, 0.6736], ["Te", "4a", 0, 0.4964, 0.9129]], "relaxed_in": "r²SCAN+rVV10", "starting_structure": "a calculated one from the Alexandria database", "slab": {"atoms": 144, "thickness_A": 17.0, "surface_cell": {"a": 13.41, "b": 19.56, "gamma": 90.0}}}, "values": {"surface_energy_J_per_m2": 0.74, "ionisation_energy_eV": 5.2, "electron_affinity_eV": 4.16, "ionisation_energy_hse06_eV": 5.36, "electron_affinity_hse06_eV": 3.97, "gap_at_face_eV": 0.76, "filled_surface_states_above_valence_top_eV": 0.28, "tensile_surface_stress_averaged_over_directions_N_per_m": 0.1, "outer_atoms_move_out_from_slab_middle_A": {"Te": {"least": 0.06, "greatest": 0.59}, "Ga": -0.39, "Ca": -0.38, "Y": -0.33}}, "ground_state": {"method": "r²SCAN+rVV10", "program": "dft", "energy_above_hull_meV_per_atom": 52, "magnetic_order": "none"}, "notes_on_the_results": {"notes": ["Relaxing forms new Y–Te bonds of 3.13 Å in place of severed ones.", "It moves Te atoms by up to 1.5 Å, so the values are of a face that has rearranged, and may no longer end as it was cut.", "The surface stress isn't converged with thickness: a thinner slab gives 0.3 N/m.", "The values leave out spin–orbit coupling, which takes the crystal's gap from 1.04 to 0.78 eV, and can move both band edges.", "Another cut of this face, which the learned potential puts about as low or lower, wasn't calculated to the end or failed a check."]}, "run_times": {"this_property": ["The learned potential PET-OMat, first guess at the structure, which DFT may not use (18 atoms): 9 s on 4 vCPUs (AMD EPYC).", "The learned potential PET-OMat, screening and relaxations of candidate slabs, 5 runs (at most 128 atoms): from 45 s (1 face) to 6.9 min (15 faces) on 16 vCPUs, summing to 12 min.", "r²SCAN+rVV10 relaxation in a fixed cell, 6 runs (cell with vacuum): from 74 s (90 atoms, 2 k-points, 6 steps) to 17 min (144 atoms, 4 k-points, 9 steps) on 16 vCPUs, summing to 34 min.", "r²SCAN+rVV10 single point, 25 runs: from 19 s (18 atoms, 96 k-points) to 19 min (108 atoms, 18 k-points, cell with vacuum) on 16 vCPUs, summing to 1.7 h.", "r²SCAN+rVV10 single point, 3 runs (18 atoms): from 56 s (20 k-points) to 76 s (40 k-points) on 4 vCPUs (Intel Xeon), summing to 3.4 min.", "r²SCAN+rVV10 single point with band energies, 3 runs (cell with vacuum): from 7.7 min (54 atoms, 21 k-points, bands at 21 k-points) to 21 min (144 atoms, 6 k-points, bands at 9 k-points) on 16 vCPUs, summing to 40 min.", "r²SCAN+rVV10 single point with band energies, 2 runs (18 atoms, bands at 1 k-point): 49 s (20 k-points) and 72 s (40 k-points) on 4 vCPUs (Intel Xeon).", "HSE06 single point with band energies (18 atoms, 24 k-points, bands at 1 k-point): 35 s on 32 vCPUs (Intel Xeon).", "HSE06 single point, 2 runs (cell with vacuum): 5.0 min (36 atoms, 8 k-points) and 7.8 min (90 atoms, 2 k-points) on 16 vCPUs (Intel Xeon).", "Together these used 55 vCPU-hours.", "These runs were for 9 cuts of its faces together."]}}